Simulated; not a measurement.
{"formula": "SrPbO3", "space_group": "Pnma", "property": "the gap's shift by zero-point motion and by warming, and its slope", "method": {"name": "the gap with temperature, starting from the crystal as relaxed in r²SCAN", "program": "VASP 6.6.1; our DFT code; the learned potential PET-OMAD; the learned potential PET-MAD", "settings": {"functional": "r2SCAN"}, "run_in": "r²SCAN", "by_quantity": ["band gap: r²SCAN's gap plus its shift to 300 K, by r²SCAN's harmonic phonons, and in part a learned potential's expansion of a structure that it relaxed and DFT didn't", "slope of the gap with temperature, zero-point shift of the gap: r²SCAN's harmonic phonons, and in part a learned potential's expansion of a structure that it relaxed and DFT didn't"], "in_general": "Second-order perturbation theory (Allen, Heine and Cardona, non-adiabatic) shifts the ground state's band edges by PBEsol's or r²SCAN's harmonic phonons, corrected for long polar waves. Thermal expansion comes from a learned potential, which relaxes the crystal itself, and its effect from the ground state's method. Anharmonicity, spin–orbit coupling and excitons are omitted. PBE's zero-point shifts mostly lie within 25% of measured ones (Miglio and others, 2020), and slopes are usually too gentle. A run that names no functional takes r²SCAN where the tool allows that for the crystal, and otherwise PBEsol. In our tests on 15 crystals, r²SCAN's zero-point shifts were 40% over measured ones at the median. PBEsol's shifts are ABINIT's or Quantum ESPRESSO 7.5's, with our own pseudopotentials. r²SCAN's are VASP's, from displaced supercells. Our scripts join the sums and work out α, the expansion, supercells' force constants and, outside ABINIT, the longest waves."}, "caution": "Some of these results are doubtful; see the notes after them.", "values": {"zero-point_shift_of_the_gap_with_r²SCAN's_phonons_in_meV": -232, "shift_of_the_gap_at_300_K_from_the_static_crystal's_with_r²SCAN's_phonons_in_meV": -306, "change_of_the_gap_with_temperature_near_300_K_with_r²SCAN's_phonons_in_meV/K": -0.449, "change_of_the_gap_with_temperature_near_300_K_at_a_fixed_lattice_with_r²SCAN's_phonons_in_meV/K": -0.34, "zero-point_shift_of_the_gap_at_a_fixed_lattice_with_r²SCAN's_phonons_in_meV": -210, "shift_of_the_gap_at_300_K_at_a_fixed_lattice_with_r²SCAN's_phonons_in_meV": -263, "band_gap_at_300_K_with_r²SCAN's_phonons_in_eV": 0.7, "Fröhlich_coupling_α_of_the_more_strongly_coupled_carrier_with_r²SCAN's_phonons": 2.5}, "structure": {"cell": {"a": 6.013, "b": 8.355, "c": 5.876}, "sites": [["Sr", "4c", 0.0491, 0.25, 0.4875], ["Pb", "4a", 0, 0, 0], ["O", "4c", 0.4639, 0.25, 0.597], ["O", "8d", 0.2045, 0.5511, 0.7016]], "relaxed_in": "r²SCAN", "starting_structure": "a measured one from the Crystallography Open Database"}, "notes_on_the_results": {"notes": ["The gap with temperature, by the non-adiabatic theory of Allen, Heine and Cardona in VASP, with r²SCAN's electrons and harmonic phonons in the ground state's own cell. Relaxed again in this calculation, the atoms move by up to 0.01 Å. Between the ground state's band edges this calculation has a gap of 1.02 eV.", "At a fixed lattice, zero-point motion moves the valence edge (at Γ) by +133 meV and the conduction edge (at Γ) by −77, and so the gap by −210. At 300 K these are +168, −96 and −263 meV.", "For comparison, the long-range field of polar phonons alone would bind a hole by 120 meV (α = 2.5, with ⟨√m⟩² = 1.3 electron masses), and an electron by 82 meV (α = 1.7, with ⟨√m⟩² = 0.6 electron masses). That is Fröhlich's αħω, with ε∞ = 5.7, ε₀ = 21.5 and a mean polar phonon of 48 meV. The Born charges and ε∞ are by perturbation theory in our DFT code, with r²SCAN.", "The phonons' mean energy is 32 meV. The atoms' root mean square displacements along one axis at 0 and 300 K are, in pm: O 6.3 and 10.0; Sr 4.1 and 8.9; Pb 2.7 and 6.3.", "The thermal expansion is by the quasi-harmonic approximation to first order, in the learned potential PET-OMAD, on a structure that the potential relaxed and DFT didn't. Put on the ground state's own cell, it changes the volume by +0.75% at 0 K and +1.36% at 300 K, by which temperature it has changed a by +0.14%, b by +0.73% and c by +0.48%. In r²SCAN that moves the gap by −22 and −43 meV, with a slope of −0.109 meV/K near 300 K. A second learned potential, PET-MAD, gives its own expansion, likewise of a structure that it relaxed, by which the gap in r²SCAN moves by −20 and −37 meV, with a slope of −0.090 meV/K. Such potentials' expansions are typically 10 to 20% off measurement, and they often err on which axis expands more.", "In all, the gap lies −232 meV from the static crystal's at 0 K, and −306 meV at 300 K. Near 300 K it changes by −0.449 meV/K: −0.340 by vibrations and −0.109 by expansion. With r²SCAN's static gap of 1.00 eV, that leaves 0.70 eV at 300 K.", "The phonons were calculated in one supercell, of 80 atoms and with one wave vector for its electrons, and interpolated to a mesh of 12×10×12, with a correction for longer polar waves. Halving that mesh moves the shifts at 0 and 300 K by 26 and 12 meV, and the slope by 0.08 meV/K, so they are rough. Another valley lies close to the valence edge, and may shift differently. The sum's broadening, of 20 meV, makes the polar phonons' part of the slope a tenth or two too steep. Spin–orbit coupling is left out, which with Pb can change an edge and its shift."], "on_the_method": {"caveats": ["The phonons were calculated in one supercell, of 80 atoms and with one wave vector for its electrons, and interpolated to a mesh of 12×10×12, with a correction for longer polar waves. Halving that mesh moves the shifts at 0 and 300 K by 26 and 12 meV, and the slope by 0.08 meV/K, so they are rough.", "A second learned potential, PET-MAD, gives its own expansion, likewise of a structure that it relaxed, by which the gap in r²SCAN moves by −20 and −37 meV, with a slope of −0.090 meV/K. Such potentials' expansions are typically 10 to 20% off measurement, and they often err on which axis expands more."]}}, "run_times": {"this_calculation": ["Our DFT code, r²SCAN single point, 8 runs (20 atoms): from 18 s (90 k-points) to 27 s (144 k-points) on 4 vCPUs (Intel Xeon), summing to 3.2 min.", "Our DFT code, r²SCAN DFPT permittivity and Born charges with their ground state (20 atoms, 90 k-points, further k-points of its own for the field's response): 39 s on 16 vCPUs (AMD EPYC).", "The learned potential PET-OMAD, relaxation, and quasi-harmonic phonons in supercells (20-atom unit cell): 4.3 min on 4 vCPUs (AMD EPYC).", "Our DFT code, r²SCAN single point with band energies, 7 runs (20 atoms, bands at 47 k-points): from 9 s (36 k-points) to 19 s (90 k-points) on 16 vCPUs (Intel Xeon), summing to 84 s.", "Our DFT code, r²SCAN single point with band energies, 3 runs (20 atoms, 36 k-points): from 9 s (bands at 10 k-points) to 15 s (bands at 24 k-points) on 4 vCPUs (Intel Xeon), summing to 37 s.", "The learned potential PET-MAD, relaxation, and quasi-harmonic phonons in supercells (20-atom unit cell): 6.4 min on 4 vCPUs (AMD EPYC)."]}}